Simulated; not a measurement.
{"formula": "LaF3", "space_group": "P6_3cm", "property": "Pockels effect", "method": {"name": "r²SCAN perturbation theory for χ⁽²⁾, the Raman tensors, the Born charges and the vibrations at Γ, in a clamped cell at 0 K and at low optical frequency", "program": "The DFT code, with our own scripts for combining those by Veithen, Gonze and Ghosez's formula", "known_error": "In our tests on ten bulk crystals with gaps over 1.5 eV in r²SCAN, a main entry was typically 16% from the measured one and 0.6 to 1.3 times it, but three or four times off against films of AlN and GaN, and other entries were rougher."}, "notes": ["r is in Voigt's notation, with x along a and z along c. Symmetry gives the entries that aren't listed, and all change sign in the inverted crystal.", "Each largest value is over all polarisations of the light and directions of the field. The field's sense, which isn't given, is the one that makes r positive, and its parts' signs follow that.", "A field E changes the refractive index n by −n³rE/2.", "The remaining notes are on the crystal's structure and ground state.", "The gap of a halide in r²SCAN is typically 25 to 35% too narrow, by our tests."], "values": {"largest_r_pm_per_V": 0.56, "largest_n3r_pm_per_V": 2.55, "largest_n3r_over_the_permittivity_along_the_field_pm_per_V": 0.18, "of_the_largest_r": {"light_polarised": "at θ = 35° from z, at any φ", "field": "at θ = 40° from z and at the light's φ", "electrons_part_pm_per_V": -0.01, "ions_part_pm_per_V": 0.57, "clamped_permittivity_along_the_field": 14.3, "vibrations_that_give_most": [{"frequency_cm-1": 162, "part_pm_per_V": 0.44, "kinetic_energy": "62% on F and 38% on La"}, {"frequency_cm-1": 226, "part_pm_per_V": -0.35, "kinetic_energy": "88% on F and 12% on La"}, {"frequency_cm-1": 133, "part_pm_per_V": 0.22, "kinetic_energy": "61% on La and 39% on F"}]}, "of_the_largest_n3r_over_the_permittivity": {"light_polarised": "at θ = 31° from z, at any φ", "field": "at θ = 29° from z and at the light's φ", "refractive_index": 1.661, "r_pm_per_V": 0.55, "electrons_part_pm_per_V": 0.0, "ions_part_pm_per_V": 0.55, "clamped_permittivity_along_the_field": 13.9, "vibrations_that_give_most": [{"frequency_cm-1": 162, "part_pm_per_V": 0.52, "kinetic_energy": "62% on F and 38% on La"}, {"frequency_cm-1": 226, "part_pm_per_V": -0.25, "kinetic_energy": "88% on F and 12% on La"}]}, "r_pm_per_V": {"r33": -0.5, "r51": -0.38, "r13": -0.26}, "electrons_parts_pm_per_V": {"r33": -0.03, "r51": 0.03, "r13": 0.03}, "ions_parts_pm_per_V": {"r33": -0.48, "r51": -0.41, "r13": -0.29}, "refractive_indices_for_light_polarised": {"across c": 1.664, "along c": 1.66}}, "measured": ["Measured on LaF3 (P-3c1): refractive index 1.6 (single crystal, at 1064 nm, in the basal plane).", "Measured on LaF3 (P-3c1): refractive index 1.6118 (at 404.65 nm, along c).", "Measured on LaF3 (P-3c1): refractive index 1.618 (at 404.65 nm, in the basal plane).", "Measured on LaF3 (P-3c1): refractive index 1.597 (at 589 nm, along c)."], "structure": {"cell": {"a": 7.179, "c": 7.348}, "sites": [["La", "6c", 0.3267, 0, 0], ["F", "2a", 0, 0, 0.0716], ["F", "4b", "1/3", "2/3", 0.4537], ["F", "6c", 0.2802, 0, 0.3312], ["F", "6c", 0.3755, 0, 0.6686]], "relaxed_in": "r²SCAN", "starting_structure": "a calculated one from the Materials Project"}, "ground_state": {"method": "r²SCAN", "program": "dft", "energy_above_hull_meV_per_atom": 0, "magnetic_order": "none"}, "notes_on_the_results": {"notes": ["The electrons' response keeps r²SCAN's own gap, which is about 7.1 eV on its k-mesh, though a mesh can miss the band edges. The cell is clamped, as above its acoustic resonances, so the part that a piezoelectric strain adds is left out.", "The product n³r is largest for about the same light and field as r."]}, "run_times": {"this_property": ["r²SCAN DFPT Raman tensors and χ⁽²⁾ with their ground state (24 atoms, 3×3×3 k-mesh, further k-points of its own for the field's response): 61 s on 16 vCPUs (AMD EPYC).", "r²SCAN DFPT Γ-point phonons, permittivity and Born charges with their ground state (24 atoms, 48 k-points, further k-points of its own for the field's response): 70 s on 16 vCPUs (AMD EPYC).", "Together these used 35 vCPU-minutes."]}}